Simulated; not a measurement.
{"formula": "BeGeP2", "space_group": "I-42d", "property": "point defect", "of": {"defect": "interstitial H"}, "method": {"name": "r²SCAN supercell at one k-point, searched from several starting structures in PBEsol, corrected for its size, and set against HSE06's band edges", "program": "VASP 6.6.1, with our DFT code for the band edges and the permittivity, and pydefect 0.10.1 for the correction", "known_error": "Hydrogen's levels were 0.07 eV from measured ones on average in eight semiconductors; formation energies were 0.5 eV off for Schottky and Frenkel pairs, nearly all in halides, and a like calculation of neutral oxygen vacancies was 0.8 eV off."}, "notes": ["Charges from +1 to −1 were calculated, in a supercell of 48 atoms whose images lie 9.7 Å apart. There, at one mean-value k-point, away from Γ, VASP relaxed ten defect structures with PBEsol, and then, with r²SCAN, the best at each charge that the defect held. A relaxation stops, often at its first step in the second functional, once it is predicted to gain under 4 meV more in the first or 8 meV in the second, and that gain is counted. One that runs out of steps may have up to 50 meV left. The size correction (after Kumagai and Oba) uses a static permittivity of 10.6 to 10.9 by axis.", "H₂ is taken as no richer than at 1000 K and 1 bar, and all else is at 0 K.", "Only its likeliest places were calculated, so a lower one may have been missed. Only the nearest neighbours are listed, so longer bonds may be left out.", "The remaining notes are on the crystal's structure and ground state.", "The gap in r²SCAN is typically 20 to 30% too narrow, by our tests."], "values": {"host_band_gap_eV": 1.62, "stable_charges": [1, -1], "transition_levels": [{"charges": "+1/-1", "above_valence_band_eV": 1.28, "below_conduction_band_eV": 0.34}], "formation_energy_with_fermi_level_at_valence_band_top_eV": {"+1": 1.12, "0": 2.55, "-1": 3.67}, "formation_energy_with_fermi_level_in_mid_gap_eV": 1.93, "growth_for_these_energies": {"favours_the_defect": "most", "chemical_potentials_from_elements_at_0_K_eV": {"H": -0.71}, "in_equilibrium_with": ["H₂ gas at 1000 K and 1 bar"]}, "capture_of_a_carrier": {"charge_before": -1, "captures": "hole", "zero_phonon_line_eV": 1.12, "relaxation_energy_eV": 0.43, "mean_phonon_energy_meV": 35, "huang_rhys_factor": 12.2, "classical_barrier_to_nonradiative_capture_eV": 0.28, "emission_peak_if_radiative_eV": 0.69, "emission_width_at_300_K_eV": 0.38}}, "structure": {"cell": {"a": 5.185, "c": 10.399}, "sites": [["Be", "4a", 0, 0, 0], ["Ge", "4b", 0, 0, 0.5], ["P", "8d", 0.2245, 0.25, 0.125]], "relaxed_in": "r²SCAN", "starting_structure": "a calculated one from the Materials Project"}, "ground_state": {"method": "r²SCAN", "program": "our DFT code", "energy_above_hull_meV_per_atom": 0, "magnetic_order": "none"}, "notes_on_the_results": {"notes": ["Aligned by the mean electrostatic potential, HSE06's valence-band top lies 0.29 eV below r²SCAN's, and its conduction-band bottom 0.17 eV above r²SCAN's, whose gap is 1.16 eV with the supercell's settings. Unless it is said below, a deep level stays put while those edges move, so its depth changes by that edge's shift.", "The level (+1/−1) takes more than one electron at once (negative U), and there the charge 0 lies 0.15 eV higher.", "At a charge of +1, it has 1 P at 1.44 Å and 1 Be at 1.58 Å. At a charge of −1, it has 2 P at 1.77 to 1.80 Å.", "At a charge of −1 the defect can capture a hole from the valence-band top, which frees 1.12 eV. The atoms then move, by 2.4 amu^½ Å in mass-weighted distance, and give 0.43 eV to phonons, so the emission peaks at 0.69 eV. By the forces that set off that motion, the phonons' mean energy is 35 meV, and so the Huang–Rhys factor is 12. That makes the band 0.29 eV wide at half its height in the cold, and 0.38 eV at 300 K. The two states' parabolas cross 0.28 eV up, which is the classical barrier to capture without light. Any error in HSE06's gap passes into these energies. This capture is at the level (0/−1), 1.12 eV above the valence-band top and 0.49 eV below the conduction-band bottom. That isn't among the levels above, since the state at a charge of 0 misses being stable by 0.15 eV where it comes nearest. In that state, with one unpaired electron and 52% of the atoms' spin on one H, two Ge and one P, it has 1 Be at 1.55 Å and 2 P at 1.71 to 1.84 Å. Stiff modes rule the phonons' mean energy, so the Huang–Rhys factor is a lower bound. In our tests in GaN, this method's emission peaks were 0.15 to 0.9 eV too low."]}, "run_times": {"this_property": ["Our DFT code, r²SCAN single point (8 atoms, 75 k-points): 6 s on 4 vCPUs (AMD EPYC).", "Our DFT code, HSE06 single point with band energies (8 atoms, 147 k-points, bands at 1 k-point): 7.2 min on 16 vCPUs (AMD EPYC).", "Our DFT code, r²SCAN single point with band energies (8 atoms, 147 k-points, bands at 4 k-points): 7 s on 4 vCPUs (AMD EPYC).", "Our DFT code, r²SCAN DFPT Γ-point phonons, permittivity and Born charges with their ground state (8 atoms, 147 k-points, further k-points of its own for the field's response): 70 s on 4 vCPUs (Intel Xeon Platinum 8488C).", "pydefect, finite-size charge corrections, 11 runs: 2 to 3 s each on 4 vCPUs (AMD EPYC), summing to 24 s.", "Its runs, timed or not, include those on the perfect crystal, and any on an element, but not those behind its hull of competing phases."]}}